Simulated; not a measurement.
{"formula": "Na3Sc2MoO6", "space_group": "C2/m", "property": "effective masses", "method": {"name": "r²SCAN+U without spin–orbit coupling or phonons, as the bare bands' conductivity masses, averaged over each edge's carriers at 300 K", "program": "The DFT code and BoltzTraP2 26.3.1"}, "notes": ["A carrier's mass is the harmonic mean over directions.", "The distance to the next band is the least at one k-point, among the states within 0.1 eV of the edge.", "The moments are held in their order, which a real crystal may have lost at 300 K. Another order, even of nearly the same energy, can halve or double a heavy mass.", "Values are capped at 50 mₑ. A heavier mass is only rough, and the interpolation's noise can make it far too light.", "These masses can depend strongly on the U, and with the same U two codes differed by a quarter in one of our tests. Real carriers in such a crystal may hop as small polarons, which are left out.", "The remaining notes are on the crystal's structure and ground state.", "The gap in r²SCAN+U may be too narrow, but a U on Mo or W can also open a gap in a crystal that is really a metal.", "r²SCAN+U can choose the wrong magnetic order, or give one to a crystal that really has none."], "caution": "Some of these results are doubtful; see the notes after them.", "values": {"electron_mass_mₑ": 1.7, "electron_masses_by_direction_mₑ": {"along b": 1.1, "along a": 1.1, "normal to the ab plane": "over 50"}, "electron_density_of_states_mass_mₑ": 5.4, "effective_density_of_conduction_states_at_300_K_per_cm3": 3.1e+20, "distance_to_the_next_conduction_band_of_its_spin_eV": 0.29, "hole_mass_mₑ": 5.2, "hole_masses_by_direction_mₑ": {"along a": 3.5, "along b": 3.5, "normal to the ab plane": "over 50"}, "hole_density_of_states_mass_mₑ": 13, "effective_density_of_valence_states_at_300_K_per_cm3": 1.2e+21, "distance_to_the_next_valence_band_of_its_spin_eV": 0.02}, "structure": {"cell": {"a": 5.473, "b": 9.48, "c": 5.694, "beta": 108.68}, "sites": [["Na", "2a", 0, 0, 0], ["Na", "4g", 0, 0.3347, 0], ["Sc", "4h", 0, 0.1668, 0.5], ["Mo", "2d", 0, 0.5, 0.5], ["O", "4i", 0.2308, 0, 0.7075], ["O", "8j", 0.2383, 0.3308, 0.7073]], "relaxed_in": "r²SCAN+U (U = 2.7 eV on Mo)", "starting_structure": "a calculated one from the Alexandria database"}, "ground_state": {"method": "r²SCAN+U", "program": "dft", "energy_above_hull_meV_per_atom": 0, "magnetic_order": "antiferromagnetic"}, "notes_on_the_results": {"notes": ["Electrons: 1.11 mₑ along b, 1.13 along a and 140 normal to the ab plane, with a harmonic mean of 1.67. Their density-of-states mass, with all bands and valleys, is 5.39 mₑ. At the edge's own wavevector, the next band of its spin lies 0.81 eV higher. Among the states within 0.1 eV of the edge, that vertical distance falls to about 0.29 eV.", "Holes: 3.45 mₑ along a, 3.46 along b and 980 normal to the ab plane, with a harmonic mean of 5.17. Their density-of-states mass, with all bands and valleys, is 12.9 mₑ. At the edge's own wavevector, the next band of its spin lies 0.19 eV lower. Among the states within 0.1 eV of the edge, that vertical distance falls to about 0.02 eV.", "The magnetic cell is twice as large as the crystal's primitive cell. That folds the bands, so the next band can be the same one, brought from another wavevector."], "on_the_method": {"known_error": "We have no test on magnets or on bands as narrow as its holes', whose masses depend strongly on the functional and the U, and whose real carriers often hop as small polarons."}}, "run_times": {"this_property": ["r²SCAN+U single point with band energies, 6 runs (24 atoms, 147 k-points, spin-polarised): from 20 s (bands at 56 k-points) to 1.8 min (bands at 320 k-points) on 16 vCPUs, summing to 6.2 min.", "BoltzTraP2, band interpolation and Boltzmann transport (24 atoms, 12 bands, 637 irreducible k-points): 28 s on 4 vCPUs (AMD EPYC).", "Together these used 1.7 vCPU-hours."]}}